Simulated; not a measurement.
{"formula": "SnTaS3", "space_group": "Pnma", "property": "Bader charges", "method": {"name": "r²SCAN+rVV10, with Bader's analysis of the density", "program": "our DFT code", "known_error": "In our tests on over 100 crystals, our DFT code's and VASP's mean charges of an element differed by 0.01 e in the median, and by about 0.3 e at most, in perchlorates, where our DFT code's match a calculation with all the electrons."}, "notes": ["Sites are numbered by element in the order of the structure's list, and are given only where an element's atoms differ by 0.05 e or more.", "A Bader charge is not an oxidation state: in a salt it's usually smaller, and in an alloy it also counts how the atoms share the space.", "Our own script averages the atoms' charges, and gives any maximum of the density on a bond between two like atoms of a non-metal or metalloid to those atoms.", "Electrons between the atoms, as in an electride, count as an atom's unless the density has a maximum there.", "The values leave out spin–orbit coupling."], "values": {"mean_charges_e": {"Sn": 1.09, "Ta": 1.97, "S": -1.02}, "charges_of_unlike_sites_e": {"S1": -1.08, "S2": -1.02, "S3": -0.97}, "mean_basin_volumes_Å3": {"Sn": 22.7, "Ta": 12.5, "S": 24.2}}, "structure": {"cell": {"a": 8.723, "b": 3.505, "c": 14.112}, "sites": [["Sn", "4c", 0.0333, 0.25, 0.1677], ["Ta", "4c", 0.1373, 0.25, 0.547], ["S", "4c", 0.0329, 0.25, 0.386], ["S", "4c", 0.177, 0.25, 0.998], ["S", "4c", 0.2598, 0.25, 0.707]], "relaxed_in": "r²SCAN+rVV10", "starting_structure": "a calculated one from the Alexandria database"}, "ground_state": {"method": "r²SCAN+rVV10", "program": "our DFT code", "energy_above_hull_meV_per_atom": 62, "magnetic_order": "none"}, "run_times": {"this_property": ["Our DFT code, r²SCAN+rVV10 single point with Bader charges (20 atoms, 210 k-points): 28 s on 16 vCPUs (Intel Xeon)."]}}